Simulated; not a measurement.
{"formula": "GdYO2Cl2", "space_group": "P4mm", "property": "refractive index and optical absorption", "method": {"name": "r²SCAN by independent particles, moved to HSE06's gap, without excitons, local fields, phonons or spin–orbit coupling", "program": "dft", "known_error": "We have no test on magnets, and in our tests on 54 other crystals with direct gaps over 1.2 eV, it missed the refractive index measured below the gap by 3% on average."}, "notes": ["In a magnet one shift for all transitions is crude, and those within an ion's own shell, which colour many such crystals, are missing. r²SCAN misplaces the f levels of Gd, so the transitions from or to them are unreliable.", "The onsets share the error of HSE06's gap. In our tests on 19 crystals other than halides to which it gave over 6 eV, HSE06 missed the measured gap, mostly an edge of absorption, by 0.65 eV on average, and was usually too narrow.", "The remaining notes are on the crystal's structure and ground state.", "The gap in r²SCAN is typically 20 to 30% too narrow, by our tests.", "r²SCAN can choose the wrong magnetic order, or give one to a crystal that really has none."], "values": {"refractive_index_at_long_wavelengths": 1.95, "electronic_permittivity": 3.79, "refractive_index_at_589_nm": 1.97, "refractive_index_at_589_nm_by_polarisation": {"across c": 1.99, "along c": 1.95}, "birefringence_at_long_wavelengths": 0.04, "birefringence_at_589_nm": 0.042, "abbe_number": 51, "onset_of_direct_absorption_at_1_per_μm_eV": 6.39, "onset_above_band_gap_eV": 0.06, "onset_of_direct_absorption_at_10_per_μm_eV": 6.52, "direct_absorption_at_589_nm_per_μm": 0, "efficiency_of_an_ideal_solar_cell_0.5_μm_thick_by_direct_absorption_percent": 0.0}, "structure": {"cell": {"a": 3.913, "c": 6.735}, "sites": [["Gd", "1a", 0, 0, 0], ["Y", "1b", 0.5, 0.5, 0.3363], ["O", "2c", 0.5, 0, 0.1728], ["Cl", "1a", 0, 0, 0.5397], ["Cl", "1b", 0.5, 0.5, 0.8002]], "relaxed_in": "r²SCAN", "starting_structure": "a calculated one from the Open Quantum Materials Database"}, "ground_state": {"method": "r²SCAN", "program": "dft", "energy_above_hull_meV_per_atom": 10, "magnetic_order": "antiferromagnetic"}, "notes_on_the_results": {"notes": ["Every transition is moved up by 1.56 eV, which makes the least direct gap 6.32 eV, as in HSE06. That is also its band gap.", "The transition across r²SCAN's least direct gap is weak: its Kane energy 2|p|²/m is 0.05 eV, as a mean over polarisations (0.08 across c and 0.00 along c). That is summed over the 2 transitions within about 0.03 eV of the lowest. The first transition at that point whose mean Kane energy is 1 eV or more lies 1.60 eV higher.", "The polarisations' onsets lie close together: their spread, from where one reaches 1 per μm to where all do, is 0.04 eV.", "Up to 13 eV, the mean ε₂, smoothed by 0.1 eV, has peaks of 0.97 at 6.9 eV and 7.8 at 9.7 eV."]}, "run_times": {"this_property": ["HSE06 single point with band energies (12 atoms, 32 k-points, bands at 1 k-point, spin-polarised): 32 s on 16 vCPUs (Intel Xeon).", "r²SCAN single point with independent-particle optics (12 atoms, 192 k-points, 48-point k-mesh for the optics, 131 bands, k·p interpolation between the k-points, spin-polarised): 2.5 min on 4 vCPUs (Intel Xeon).", "r²SCAN single point with independent-particle optics (12 atoms, 192 k-points, 1 k-point for the optics, 60 empty bands, spin-polarised): 2.4 min on 4 vCPUs (Intel Xeon).", "Together these used 28 vCPU-minutes."]}}